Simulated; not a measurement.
{"formula": "YZrSi", "space_group": "P4/nmm", "property": "electric field gradients and quadrupole couplings", "method": {"name": "r²SCAN", "program": "dft", "known_error": "In our tests on 74 crystals, none a known magnet or with a U, 83 quadrupole couplings lay typically 10% from the measured ones, but small ones can be far off, and in four salts with nearly degenerate d orbitals Fe's Mössbauer splittings were mostly 1.6 to 3 times too large."}, "notes": ["The gradients are for atoms at rest. Vzz is the tensor's principal value of largest size. A coupling is the size of eQVzz/h, for the isotope's tabulated quadrupole moment Q (Stone, IAEA, INDC(NDS)-0833, 2021).", "The gradients are those of the magnetic state, whose order, uneven filling of the orbitals or slight distortion can give a site a gradient or an asymmetry that the structure's symmetry forbids. Where it makes a site's atoms differ, the largest is given. An NQR line leaves out the hyperfine field of that order, which would split it."], "caution": "Some of these results are doubtful; see the notes after them.", "values": {"sites": {"Y": {"Vzz_1e21_V_per_m2": -4.73, "asymmetry": 0.0}, "Zr": {"Vzz_1e21_V_per_m2": -3.57, "asymmetry": 0.0, "Vzz_axis": "along c", "isotope": "91Zr", "quadrupole_coupling_size_MHz": 15.2, "highest_NQR_line_MHz": 4.56}, "Si": {"Vzz_1e21_V_per_m2": -0.23, "asymmetry": 0.0}}}, "structure": {"origin_choice": 2, "cell": {"a": 4.183, "c": 7.839}, "sites": [["Y", "2c", 0.25, 0.25, 0.3488], ["Zr", "2a", 0.75, 0.25, 0], ["Si", "2c", 0.25, 0.25, 0.7436]], "relaxed_in": "r²SCAN", "starting_structure": "a calculated one from the Alexandria database"}, "ground_state": {"method": "r²SCAN", "program": "dft", "energy_above_hull_meV_per_atom": 44, "magnetic_order": "ferrimagnetic", "kind_of_order_is_decided_in_this_method": false}, "notes_on_the_results": {"notes": ["At Y and Si, a coarser mesh of k-points may change the gradient by up to a quarter, or by 0.04 × 10²¹ V/m² where it is small.", "The remaining notes are on the crystal's structure and ground state.", "The magnetic order is undecided, since the lowest states are too close to rank with confidence. DFT often gives a metal weak moments that the real one lacks, so this one's may not be real."]}, "run_times": {"this_property": ["r²SCAN single point with electric field gradients, 2 runs (6 atoms, spin-polarised): 29 s (1,352 k-points) and 45 s (2,744 k-points) on 16 vCPUs."]}}